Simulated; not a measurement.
{"formula": "BaZnSnS4", "space_group": "Fdd2", "property": "point defect", "of": {"defect": "interstitial H"}, "method": {"name": "HSE06 supercell at one k-point, with the atoms held where r²SCAN+rVV10 left them after a search in PBEsol, and corrected for its size", "program": "VASP 6.6.1, with our DFT code for the band gap and the permittivities, and pydefect 0.10.1 for the correction", "known_error": "Hydrogen's levels were 0.09 eV from measured ones on average in eight semiconductors, though in wide gaps it came out deep where a shallow state is also seen."}, "notes": ["Charges from +1 to −1 were calculated, in a supercell of 56 atoms whose images lie 12.4 Å apart. There, at one mean-value k-point, away from Γ, VASP relaxed eleven defect structures with PBEsol, and then, with r²SCAN+rVV10, the best at each charge that the defect held. A relaxation stops, often at its first step in the second functional, once it is predicted to gain under 4 meV more in the first or 8 meV in the second, and that gain is counted. One that runs out of steps may have up to 50 meV left. The size correction (after Kumagai and Oba) uses a static permittivity of 7.5 to 9.1 by axis.", "Only its likeliest places were calculated, so a lower one may have been missed. Only the nearest neighbours are listed, so longer bonds may be left out.", "The remaining notes are on the crystal's structure and ground state.", "The gap in r²SCAN+rVV10 is typically 20 to 30% too narrow, by our tests."], "caution": "Some of these results are doubtful; see the notes after them.", "structure": {"cell": {"a": 21.391, "b": 21.868, "c": 12.689}, "sites": [["Ba", "8a", 0, 0, 0.0034], ["Ba", "8a", 0, 0, 0.5], ["Ba", "16b", 0.001, 0.2482, 0.0019], ["Zn", "16b", 0.0723, 0.1253, 0.2143], ["Zn", "16b", 0.1115, 0.1246, 0.7501], ["Sn", "16b", 0.0701, 0.375, 0.2917], ["Sn", "16b", 0.1132, 0.3757, 0.752], ["S", "16b", 0.0277, 0.3759, 0.6327], ["S", "16b", 0.0327, 0.124, 0.8718], ["S", "16b", 0.0457, 0.1261, 0.3886], ["S", "16b", 0.0482, 0.3742, 0.1083], ["S", "16b", 0.1248, 0.4573, 0.3776], ["S", "16b", 0.1263, 0.4569, 0.8791], ["S", "16b", 0.125, 0.0431, 0.1294], ["S", "16b", 0.1245, 0.0432, 0.6266]], "relaxed_in": "r²SCAN+rVV10", "starting_structure": "a measured one from the Crystallography Open Database"}, "values": {"host_band_gap_eV": 3.42, "stable_charges": [1, -1], "transition_levels": [{"charges": "+1/-1", "above_valence_band_eV": 2.28, "below_conduction_band_eV": 1.14}]}, "ground_state": {"method": "r²SCAN+rVV10", "program": "our DFT code", "energy_above_hull_meV_per_atom": 10, "magnetic_order": "none"}, "notes_on_the_results": {"notes": ["VASP then ran HSE06 on three of the defect's structures and on the perfect cell, with the atoms held. Those are the states that were stable in r²SCAN or might become so, and the hybrid hasn't tested any other charge. The valence-band top is the perfect cell's highest level, moved by r²SCAN's step from its k-point to the true top, and the gap of 3.4 eV is HSE06's by our DFT code. These values leave out spin–orbit coupling, which narrows the ground state's gap by 0.02 eV.", "As the Fermi level rises through the gap, the defect's charge goes from +1 to −1. (+1/−1) lies 2.28 eV above the valence-band top and 1.14 eV below the conduction-band bottom. It takes more than one electron at once (negative U), and there the charge 0 lies 0.43 eV higher.", "Counting from the valence-band top, the study from r²SCAN+rVV10's energies, in the same gap, has (+1/−1) at 2.14 eV.", "At a charge of +1, it has 1 S at 1.36 Å, and one Zn atom has moved 1.3 Å away from it. At a charge of −1, it has 1 Sn at 1.85 Å.", "HSE06 often makes so wide a gap too narrow, by a few tenths of an eV or, in the widest, by over 2 eV, so levels may lie further from one edge or both than is given, and one just inside the true gap may be missed."]}, "run_times": {"this_property": ["Our DFT code, r²SCAN single point, 2 runs (56 atoms): 15 s (2×2×2 k-mesh) and 43 s (3×3×3 k-mesh) on 16 vCPUs (AMD EPYC).", "Our DFT code, r²SCAN single point with band energies, 2 runs (56 atoms, 2×2×2 k-mesh): 27 s (bands at 4 k-points) and 60 s (bands at 35 k-points) on 16 vCPUs (AMD EPYC).", "Our DFT code, HSE06 single point with band energies (56 atoms, 4 k-points, bands at 1 k-point): 11 min on 32 vCPUs (Intel Xeon).", "Our DFT code, r²SCAN single point with band energies (56 atoms, 3×3×3 k-mesh, bands at 4 k-points): 83 s on 16 vCPUs (Intel Xeon).", "Our DFT code, r²SCAN DFPT Γ-point phonons, permittivity and Born charges with their ground state (56 atoms, 16 k-points, further k-points of its own for the field's response): 20 min on 16 vCPUs (Intel Xeon).", "pydefect, finite-size charge corrections, 13 runs: 2 to 3 s each on 4 vCPUs, summing to 27 s.", "Its runs, timed or not, include those on the perfect crystal, and the semilocal search for the defect's structures."]}}